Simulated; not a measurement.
{"formula": "KCr(SO4)2", "space_group": "P-3", "property": "magnetocrystalline anisotropy and orbital moments", "method": {"name": "r²SCAN with spin–orbit coupling, in the projected form, by second variation", "program": "dft", "known_error": "On insulators with first-row d³ or high-spin d⁵ ions in our tests, it missed the measured anisotropy by up to 0.35 meV per magnetic atom. On eight of those in the DFT code, second variation missed by up to 0.13 meV, which was half of that crystal's measured value, and gave the wrong sign for one with a tiny anisotropy. r²SCAN has no unique form for spins that can tilt. On 60 random magnets with small cells, in the DFT code but with older PAW data and coarser k-meshes, the spin–orbit part in its multicollinear form, which we trust less, differed from the projected form's by a median of 21%, and had the other sign for 6. In the projected form, second variation came within 10% of self-consistent runs for 56 of the 58 of those that had both."}, "notes": ["These values belong to the calculated collinear order, which may well not be the real one, and another order would have others.", "The anisotropy is for 0 K, and includes the dipolar energy. We haven't tested the orbital moments against measurements.", "The remaining notes are on the crystal's structure and ground state.", "In our tests on oxides, the gap in r²SCAN with a U missed measured ones by 0.5 eV on average, and was about as often too wide as too narrow.", "r²SCAN+U can choose the wrong magnetic order, or give one to a crystal that really has none."], "caution": "Some of these results are doubtful; see the notes after them.", "structure": {"cell": {"a": 4.769, "c": 8.029}, "sites": [["K", "1a", 0, 0, 0], ["Cr", "1b", 0, 0, 0.5], ["S", "2d", "1/3", "2/3", 0.2898], ["O", "2d", "1/3", "2/3", 0.1093], ["O", "6g", 0.0594, 0.3561, 0.352]], "relaxed_in": "r²SCAN+U (U = 1 eV on Cr)", "starting_structure": "a calculated one from the Open Quantum Materials Database"}, "values": {"anisotropy_constant_MJ_per_m3": -0.011, "anisotropy_energy_meV_per_magnetic_atom": -0.011, "easy_plane_at_right_angles_to": "c", "direction_is_clear_of_the_known_error": false, "spin_magnetisation_T": 0.22, "orbital_moments_μB": {"spins along c": {"Cr": -0.026}, "spins along a": {"Cr": -0.026}}}, "measured": ["Measured: saturation moment per atom 0.25 μB (powder, 1.8 K, magnetisation against field)."], "ground_state": {"method": "r²SCAN+U", "program": "dft", "energy_above_hull_meV_per_atom": 0, "magnetic_order": "ferromagnetic", "kind_of_order_is_decided_in_this_method": false}, "notes_on_the_results": {"notes": ["Spin–orbit coupling is added to the collinear state by second variation. In r²SCAN the spin moments within atomic spheres are Cr 2.42 μB. This calculation leaves out the U, so its moments and gap differ from the ground state's. Without spin–orbit coupling, and on a rough k-mesh, the gap is about 3.2 eV.", "The spins come out lying in the plane at right angles to c. Along c they cost 0.0108 meV per magnetic atom more, so K = −0.0109 MJ/m³. K is less than semilocal functionals usually miss by in an insulator, so which direction is easier isn't settled.", "In meV per magnetic atom, the energy along a less that along c is made of +0.0053 from spin–orbit coupling in second variation and −0.0161 from the dipolar fields between the atoms (without a sample's shape). Half the change in each element's spin–orbit energy is K +0.0000, Cr +0.0008, S +0.0016, O +0.0030. That splits what two elements cause together equally between them, and would add up to the first part if second order were exact.", "Orbital moments are means over a site's atoms, projected on orthogonalised (Löwdin) atomic orbitals, in second variation, and positive where parallel to the atom's spin.", "The anisotropy field 2|K|/M would be 0.124 T, but no field, magnetic hardness or energy product is given as a value, since K's sign isn't settled.", "The dipolar part is summed over the spin density of the run without spin–orbit coupling. It leaves out each atom's field on itself, taking an atom to be all the points that lie nearest to it. With touching spheres as the atoms, it would be −0.0185 meV per magnetic atom, in place of −0.0161.", "In its projected form, r²SCAN sees the spin density only along the direction that is being tested, so a tilt of the spins away from that direction has no exchange field.", "The finest k-mesh has 600 points, with a smearing of 0.05 eV. The directions are compared by their free energies at that smearing. The PAW data and the cutoff, of 594 eV, are the defaults of the DFT code.", "The remaining notes are on the crystal's structure and ground state.", "The magnetic order is undecided, since the lowest states are too close to rank with confidence."]}, "run_times": {"this_property": ["r²SCAN single point (12 atoms, 75 k-points, spin-polarised): 11 s on 4 vCPUs (Intel Xeon).", "NumPy and SciPy, dipolar sum over the spin density: 8 s on 4 vCPUs (Intel Xeon).", "r²SCAN single point with force-theorem magnetic anisotropy, continued from the converged state (12 atoms, 75 k-points, 600-point k-mesh for the non-self-consistent bands, spin-polarised): 75 s on 4 vCPUs (Intel Xeon).", "Together these used 6.3 vCPU-minutes."]}}